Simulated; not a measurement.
{"formula": "SrTiO3", "space_group": "P4mm", "property": "point defect", "of": {"defect": "Sm on Sr's site"}, "method": {"name": "r²SCAN supercell at one k-point, searched from several starting structures in PBEsol, corrected for its size, and set against HSE06's band edges, with the 4f electrons of Sm held in the core, as many as Sm³⁺ has", "program": "VASP 6.6.1, with our DFT code for the band edges and the permittivity, and pydefect 0.10.1 for the correction", "known_error": "This sort of defect wasn't checked systematically, but donors' levels deeper than 0.1 eV were 0.4 eV from measured ones on average, and anion vacancies' 0.6 eV; any level at which the 4f shell of Sm gains or loses an electron is missing, and so is any charge that needs one; formation energies were 0.5 eV off for Schottky and Frenkel pairs, nearly all in halides, and a like calculation of neutral oxygen vacancies was 0.8 eV off."}, "notes": ["Charges from +1 to −1 were calculated, in a supercell of 60 atoms whose images lie 9.6 Å apart. There, at one mean-value k-point, away from Γ, VASP relaxed ten defect structures with PBEsol, and then, with r²SCAN, the best at each charge that the defect held. A relaxation stops, often at its first step in the second functional, once it is predicted to gain under 4 meV more in the first or 8 meV in the second, and that gain is counted. One that runs out of steps may have up to 50 meV left. The size correction (after Kumagai and Oba) uses a static permittivity taken as 109 to over 200 by axis. In our DFT code's perturbation theory with r²SCAN a polar vibration is imaginary, at 51i cm⁻¹, so the crystal has no static permittivity of its own, and that vibration is taken as real and very soft.", "Only the nearest neighbours are listed, so longer bonds may be left out. In such a compound of Ti, HSE06's gap may be too wide as well as too narrow, and the levels' depths err with it. The edges' error also passes into the formation energies of charged states, and of those with a shallow or localised carrier.", "The remaining notes are on the crystal's structure and ground state.", "The gap in r²SCAN is typically 20 to 30% too narrow, by our tests."], "caution": "Some of these results are doubtful; see the notes after them.", "structure": {"cell": {"a": 3.904, "c": 3.922}, "sites": [["Sr", "1a", 0, 0, 0], ["Ti", "1b", 0.5, 0.5, 0.4965], ["O", "1b", 0.5, 0.5, 0.0161], ["O", "2c", 0.5, 0, 0.516]], "relaxed_in": "r²SCAN", "starting_structure": "a calculated one from the Open Quantum Materials Database"}, "values": {"host_band_gap_eV": 3.36, "stable_charges": [1, 0], "transition_levels": [{"charges": "+1/0", "above_valence_band_eV": 3.36, "below_conduction_band_eV": 0.0, "kind": "shallow donor"}], "formation_energy_with_fermi_level_at_valence_band_top_eV": {"+1": -3.32, "0": 0.04}, "formation_energy_with_fermi_level_in_mid_gap_eV": -1.64, "growth_for_these_energies": {"favours_the_defect": "most", "chemical_potentials_from_elements_at_0_K_eV": {"Sm": -1.48, "Sr": -0.99}, "in_equilibrium_with": ["solid Sr₃SmTi₄O₁₂ (structure by analogy)"]}}, "ground_state": {"method": "r²SCAN", "program": "our DFT code", "energy_above_hull_meV_per_atom": 0, "magnetic_order": "none"}, "notes_on_the_results": {"notes": ["By its imaginary polar vibration the perfect crystal would distort at 0 K, and these numbers are for the undistorted form.", "Aligned by the mean electrostatic potential, HSE06's valence-band top lies 0.70 eV below r²SCAN's, and its conduction-band bottom 0.41 eV above r²SCAN's, whose gap is 2.25 eV with the supercell's settings. Unless it is said below, a deep level stays put while those edges move, so its depth changes by that edge's shift.", "The level (+1/0) is shallow: no deeper state of its electron was found by a search that began in PBEsol, and a hydrogen-like model with a calculated band mass of 0.63 free-electron masses binds it by under 0.01 eV.", "At a charge of +1, it has 12 O at 2.45 to 2.96 Å, where Sr had 12 O at 2.72 to 2.81 Å.", "The 4f electrons of Sm are held in the core, so any band edge, level or trapping that they would bring is left out. At a charge of −1 the extra electrons spread widely from each of the search's usual starting structures that settled in PBEsol, whose conduction band lies too low. So four distorted starting structures were relaxed again at a k-point where that band lies 0.09 eV higher. None gave a settled structure with those electrons localised in the gap. A DX centre isn't ruled out.", "O₂ is taken as no richer than at 1000 K and 1 bar, and all else is at 0 K. With the Fermi level less than 3.32 eV above the valence-band top its energy is below zero, so it would form until it had pushed the Fermi level back."]}, "run_times": {"this_property": ["Our DFT code, r²SCAN single point, 2 runs (5 atoms): 5 s (128 k-points) and 13 s (588 k-points) on 4 vCPUs.", "Our DFT code, HSE06 single point with band energies (5 atoms, 128 k-points, bands at 2 k-points): 11 s on 16 vCPUs (AMD EPYC).", "Our DFT code, r²SCAN single point with band energies (5 atoms, 384 k-points, bands at 4 k-points): 6 s on 4 vCPUs (AMD EPYC).", "Our DFT code, r²SCAN DFPT Γ-point phonons, permittivity and Born charges with their ground state (5 atoms, 250 k-points, further k-points of its own for the field's response): 21 s on 4 vCPUs (AMD EPYC).", "pydefect, finite-size charge corrections, 12 runs: 2 to 3 s each on 4 vCPUs (AMD EPYC), summing to 31 s.", "Its runs, timed or not, include those on the perfect crystal, and any on an element, but not those behind its hull of competing phases."]}}